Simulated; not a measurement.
{"material": "amorphous SiO₂/largely crystalline HfO₂ with an oxide layer of 75% Cs and 25% Pb", "family": "dipole layers between amorphous silica and largely crystalline hafnia", "design": {"dopant": "Cs", "codopant": "Pb", "share": 25}, "added_cations_1e14_per_cm2": {"Cs": 5.44, "Pb": 1.81}, "method": "Learned potentials made this structure. NEP89 quenched the two films, and PET-MAD relaxed them, and then, with every mass set to 25 u, melted the middle of the stack at 5000 K, held it at 3200 K for 4.5 ps, cooled it to 1400 K in 9 ps and then to 100 K, and relaxed it. r²SCAN at 500 eV (PAW, Γ point, dipole correction) then relaxed it for up to 12 steps, towards 0.12 eV/Å. Atoms tagged 0 stayed where the potentials put them, and those tagged 2 moved as one body. The undoped stacks' and crystalline oxides' values were calculated beforehand in the DFT code, with the same PAW files. A threshold shift is the vacuum step of a blank, which is the same stack with a layer of HfO₂, less this stack's.", "check_against_measurements": "This method missed its check: for six elements, differences between mean shifts were 0.32 V off, where 0.25 was allowed and predicting no change gives 0.44. That supports a large change's direction, and not its size. The other quantities are unchecked. No measured shift was compared for Cs. No measured shift was compared for Pb.", "limits": "There is no silicon channel, gate metal or fixed charge, and the layer was put at the interface by hand. The potentials have no explicit long-range electrostatics. PET-MAD's energies favour large dipoles more than r²SCAN's do, so it probably exaggerates differences between layers. The slab's free faces can set its gap. The melt's height is fixed by an assumed volume for each oxide, which the added thickness mostly repeats.", "note": "This is one small glass. Its step scatters from glass to glass by 0.6 to 1.2 V, depending on the layer, so only the mean of many is a prediction. A state's shares are as the DFT code divides it among the atoms, and another division would give other shares.", "zero_of_the_shifts": "The blank only adds HfO₂ to HfO₂, which should shift nothing, yet its vacuum step lies 0.26 ± 0.05 V from that of the stack with no layer, for an unknown cause. So the zero of these shifts is unsure by about that much, and those from the blank were mostly more negative than the measured ones.", "threshold_shift_of_all_cells_V": {"mean": -2.036, "standard_error": 0.105, "cells": 127, "mean_from_the_stack_with_no_layer": -1.767}, "r2SCAN": {"vacuum_step_hafnia_less_silica_eV": 2.076, "slab_gap_eV": 1.793, "highest_filled_state_shares": {"O": 0.89, "Si": 0.0, "Hf": 0.05, "Cs": 0.06, "Pb": 0.0}, "lowest_empty_state_shares": {"O": 0.61, "Si": 0.37, "Hf": 0.0, "Cs": 0.01, "Pb": 0.0}, "threshold_shift_V": -3.343, "largest_force_left_eV_per_angstrom": 0.265, "dopants": {"Cs": {"effective_coordination_number": 3.9, "oxygen_bond_angstrom": 2.956, "share_of_its_oxygens_on_Si": 0.37, "share_of_its_oxygens_on_Hf": 0.63}, "Pb": {"effective_coordination_number": 2.99, "oxygen_bond_angstrom": 2.194, "share_of_its_oxygens_on_Si": 0.0, "share_of_its_oxygens_on_Hf": 1.0}}, "Si_O_Si_bridges": 47, "oxygens_on_one_Si": 2, "O_O_bonds": 0}, "structure_from_the_learned_potentials": {"cell_angstrom": [10.5, 10.5, 30.0], "elements": "O O Si O O O O O O Si Si O Si Si Si O O O Si O O O Si O O O Si Si O O Si O O O Si O Si O O Si O O O O O Si O Si O Si Si O O Si Si Si O O O O O Si O O O O Si Si O O O O Hf O O Hf Hf O O Hf O O O Hf O O O O O O O O O Hf O O O Hf Hf O O Hf O Hf O O Hf O Hf O Hf O O O Hf O Hf Hf O O O O O Hf Hf O Hf Hf Hf Hf O O O O O O Hf O O O O Hf O O O O O Cs O O Cs Cs Pb Pb Cs Cs Cs", "tags": "0111101110000010111110111110000101101110001000100110001101101110110101012112212111112221121122221122211112222121211112222211211211111122112222221111111111111", "positions_angstrom": [[4.499, 5.243, 7.894], [1.821, 2.489, 9.705], [5.214, 4.572, 11.984], [5.21, 7.492, 11.663], [6.669, 9.21, 10.437], [5.368, 9.921, 7.723], [6.322, 5.542, 12.766], [8.998, 0.644, 9.517], [10.429, 6.588, 10.073], [0.792, 3.009, 8.544], [7.914, 2.068, 6.27], [8.447, 5.785, 8.403], [2.76, 0.124, 5.529], [0.438, 2.083, 5.759], [8.925, 6.889, 9.458], [2.792, 8.955, 5.116], [1.574, 5.481, 11.678], [9.002, 8.444, 8.954], [1.511, 6.64, 10.568], [7.658, 6.839, 10.525], [0.651, 9.749, 9.633], [0.823, 3.657, 5.375], [6.217, 7.662, 10.384], [6.002, 1.288, 9.743], [9.069, 9.472, 11.435], [7.966, 2.618, 10.956], [1.556, 1.903, 11.214], [3.788, 9.513, 7.917], [1.086, 4.467, 7.825], [6.609, 2.054, 5.265], [2.963, 7.455, 5.947], [5.3, 7.253, 9.149], [4.731, 3.863, 5.639], [5.672, 2.979, 11.937], [4.285, 5.967, 9.28], [4.02, 1.155, 5.111], [2.239, 4.494, 12.821], [1.856, 8.137, 11.199], [6.922, 0.556, 12.175], [8.201, 5.135, 6.946], [9.337, 1.757, 5.516], [6.716, 5.608, 6.377], [10.43, 1.826, 11.43], [8.079, 3.522, 6.974], [2.84, 0.066, 7.149], [6.01, 0.874, 8.139], [4.893, 5.007, 10.458], [5.057, 2.26, 5.797], [9.622, 5.495, 6.176], [9.299, 2.035, 10.271], [6.552, 1.832, 11.167], [3.342, 8.028, 7.424], [1.396, 0.926, 5.069], [5.08, 5.308, 6.364], [2.05, 9.586, 10.427], [5.964, 7.202, 13.093], [7.493, 1.018, 7.46], [2.16, 0.389, 11.422], [3.867, 4.716, 12.863], [1.676, 6.366, 5.964], [2.719, 6.327, 9.536], [7.475, 9.542, 11.82], [9.852, 3.168, 9.28], [4.261, 6.503, 5.566], [3.358, 9.584, 9.498], [5.21, 7.404, 14.424], [0.707, 5.04, 6.313], [9.559, 9.671, 9.864], [0.707, 1.94, 7.341], [2.127, 2.922, 12.307], [5.08, 1.998, 7.41], [7.211, 8.379, 12.952], [9.082, 4.657, 23.392], [5.411, 9.085, 17.461], [2.08, 9.106, 17.35], [3.831, 2.07, 24.497], [7.331, 2.071, 24.499], [7.332, 10.216, 19.277], [5.58, 6.019, 24.872], [2.087, 8.858, 19.583], [2.081, 10.156, 21.245], [3.81, 7.745, 19.271], [9.059, 7.417, 20.96], [9.031, 8.89, 19.421], [0.327, 8.794, 23.116], [9.084, 3.215, 24.921], [3.83, 8.793, 23.113], [7.312, 4.944, 19.255], [9.061, 2.2, 21.138], [3.835, 6.071, 22.914], [5.618, 4.9, 21.304], [2.086, 7.444, 21.078], [7.325, 8.792, 23.114], [9.075, 9.906, 23.399], [7.329, 6.073, 22.914], [9.076, 0.771, 24.872], [4.009, 4.977, 19.288], [0.338, 6.342, 20.794], [5.578, 9.909, 23.402], [7.335, 3.543, 23.106], [2.08, 3.212, 24.915], [0.336, 1.118, 20.789], [5.569, 10.167, 21.216], [5.603, 3.631, 19.74], [0.154, 4.991, 19.32], [0.331, 6.074, 22.912], [5.583, 4.659, 23.39], [5.579, 0.774, 24.878], [0.328, 7.316, 24.502], [9.097, 10.16, 21.193], [3.829, 7.317, 24.502], [2.086, 4.939, 21.166], [9.075, 8.461, 24.926], [3.96, 2.481, 19.164], [9.052, 3.641, 19.726], [7.314, 7.7, 19.152], [7.335, 6.336, 20.759], [0.329, 2.07, 24.496], [2.078, 6.017, 24.868], [3.833, 3.541, 23.104], [2.079, 0.77, 24.869], [0.327, 0.822, 22.913], [7.328, 2.474, 19.244], [7.34, 1.028, 20.784], [7.325, 7.317, 24.503], [2.004, 4.014, 17.466], [2.069, 3.717, 19.322], [2.078, 9.904, 23.397], [5.626, 8.914, 19.51], [3.822, 6.323, 20.779], [5.603, 7.411, 20.991], [9.024, 4.901, 21.302], [0.373, 7.747, 19.269], [9.306, 9.078, 17.393], [3.837, 0.822, 22.915], [2.079, 8.46, 24.925], [3.81, 1.128, 20.79], [0.196, 2.492, 19.214], [7.326, 0.823, 22.915], [0.331, 3.542, 23.102], [5.576, 8.464, 24.931], [2.083, 4.656, 23.39], [9.079, 6.019, 24.87], [5.582, 3.217, 24.917], [5.588, 2.19, 21.136], [0.394, 10.298, 19.255], [2.083, 2.18, 20.906], [7.321, 10.224, 15.826], [3.778, 10.289, 19.275], [1.52, 4.805, 14.166], [2.476, 8.041, 14.316], [3.638, 3.269, 15.674], [0.35, 0.038, 17.065], [3.836, 10.443, 17.086], [5.546, 6.299, 17.072], [0.306, 6.19, 16.788], [9.243, 4.789, 12.796]]}, "structure_after_r2SCAN": {"cell_angstrom": [10.5, 10.5, 30.0], "elements": "O O Si O O O O O O Si Si O Si Si Si O O O Si O O O Si O O O Si Si O O Si O O O Si O Si O O Si O O O O O Si O Si O Si Si O O Si Si Si O O O O O Si O O O O Si Si O O O O Hf O O Hf Hf O O Hf O O O Hf O O O O O O O O O Hf O O O Hf Hf O O Hf O Hf O O Hf O Hf O Hf O O O Hf O Hf Hf O O O O O Hf Hf O Hf Hf Hf Hf O O O O O O Hf O O O O Hf O O O O O Cs O O Cs Cs Pb Pb Cs Cs Cs", "tags": "0111101110000010111110111110000101101110001000100110001101101110110101012112212111112221121122221122211112222121211112222211211211111122112222221111111111111", "positions_angstrom": [[4.499, 5.243, 7.894], [1.836, 2.492, 9.674], [5.27, 4.491, 12.029], [5.274, 7.365, 11.78], [6.676, 9.119, 10.495], [5.368, 9.921, 7.723], [6.423, 5.413, 12.78], [9.04, 0.594, 9.5], [10.472, 6.497, 10.121], [0.792, 3.009, 8.544], [7.914, 2.068, 6.27], [8.447, 5.785, 8.403], [2.76, 0.124, 5.529], [0.438, 2.083, 5.759], [8.963, 6.823, 9.526], [2.792, 8.955, 5.116], [1.584, 5.488, 11.889], [9.05, 8.374, 9.0], [1.539, 6.564, 10.694], [7.684, 6.762, 10.557], [0.68, 9.696, 9.652], [0.823, 3.657, 5.375], [6.233, 7.568, 10.48], [6.013, 1.249, 9.737], [9.092, 9.441, 11.453], [7.986, 2.55, 10.953], [1.602, 1.885, 11.19], [3.788, 9.513, 7.917], [1.086, 4.467, 7.825], [6.609, 2.054, 5.265], [2.963, 7.455, 5.947], [5.278, 7.192, 9.25], [4.731, 3.863, 5.639], [5.686, 2.888, 11.951], [4.303, 5.876, 9.348], [4.02, 1.155, 5.111], [2.312, 4.404, 12.931], [1.901, 8.091, 11.209], [6.948, 0.493, 12.174], [8.201, 5.135, 6.946], [9.337, 1.757, 5.516], [6.716, 5.608, 6.377], [10.471, 1.798, 11.402], [8.079, 3.522, 6.974], [2.84, 0.066, 7.149], [6.01, 0.874, 8.139], [4.946, 4.896, 10.477], [5.057, 2.26, 5.797], [9.622, 5.495, 6.176], [9.321, 1.99, 10.265], [6.571, 1.762, 11.186], [3.342, 8.028, 7.424], [1.396, 0.926, 5.069], [5.08, 5.308, 6.364], [2.075, 9.535, 10.458], [6.083, 7.072, 13.193], [7.493, 1.018, 7.46], [2.206, 0.381, 11.379], [3.929, 4.673, 12.904], [1.676, 6.366, 5.964], [2.732, 6.183, 9.643], [7.499, 9.47, 11.871], [9.845, 3.131, 9.257], [4.261, 6.503, 5.566], [3.365, 9.558, 9.486], [5.438, 7.198, 14.583], [0.707, 5.04, 6.313], [9.588, 9.621, 9.895], [0.707, 1.94, 7.341], [2.191, 2.893, 12.263], [5.08, 1.998, 7.41], [7.27, 8.3, 12.984], [7.841, 3.692, 23.97], [4.138, 8.21, 17.982], [0.875, 8.227, 17.959], [2.59, 1.105, 25.076], [6.09, 1.106, 25.078], [6.11, 9.272, 19.832], [4.339, 5.054, 25.451], [0.845, 7.914, 20.218], [0.818, 9.216, 21.822], [2.548, 6.816, 19.868], [7.829, 6.465, 21.553], [7.821, 7.925, 20.072], [-0.914, 7.828, 23.694], [7.842, 2.25, 25.5], [2.589, 7.828, 23.691], [6.094, 4.01, 19.808], [7.802, 1.249, 21.688], [2.594, 5.106, 23.492], [4.379, 3.956, 21.866], [0.844, 6.483, 21.677], [6.084, 7.826, 23.693], [7.834, 8.94, 23.978], [6.088, 5.108, 23.492], [7.835, -0.194, 25.45], [2.82, 4.05, 19.798], [-0.894, 5.364, 21.378], [4.337, 8.944, 23.98], [6.094, 2.578, 23.684], [0.839, 2.247, 25.494], [-0.922, 0.154, 21.38], [4.334, 9.215, 21.765], [4.37, 2.716, 20.298], [-1.087, 4.033, 19.857], [-0.91, 5.108, 23.491], [4.342, 3.694, 23.969], [4.338, -0.191, 25.457], [-0.914, 6.351, 25.08], [7.856, 9.208, 21.773], [2.588, 6.352, 25.08], [0.849, 3.97, 21.685], [7.834, 7.496, 25.505], [2.722, 1.532, 19.722], [7.806, 2.692, 20.296], [6.076, 6.769, 19.767], [6.085, 5.383, 21.357], [-0.912, 1.104, 25.074], [0.838, 5.052, 25.447], [2.592, 2.576, 23.682], [0.838, -0.195, 25.447], [-0.914, -0.143, 23.491], [6.082, 1.515, 19.762], [6.084, 0.076, 21.362], [6.084, 6.352, 25.082], [0.745, 2.958, 17.99], [0.779, 2.722, 19.888], [0.838, 8.939, 23.975], [4.359, 7.939, 20.074], [2.587, 5.353, 21.341], [4.351, 6.466, 21.563], [7.795, 3.95, 21.863], [-0.851, 6.783, 19.856], [8.028, 7.998, 17.971], [2.596, -0.143, 23.493], [0.838, 7.495, 25.503], [2.584, 0.203, 21.397], [-1.055, 1.518, 19.777], [6.085, -0.142, 23.494], [-0.91, 2.577, 23.68], [4.335, 7.499, 25.509], [0.842, 3.691, 23.969], [7.838, 5.054, 25.449], [4.34, 2.252, 25.495], [4.359, 1.26, 21.688], [-0.893, 9.33, 19.823], [0.833, 1.226, 21.459], [6.118, 10.137, 17.149], [2.536, 9.35, 19.887], [1.62, 4.515, 14.322], [2.763, 6.897, 15.571], [3.011, 2.906, 16.813], [-0.918, -1.014, 17.619], [2.555, 9.688, 17.76], [6.127, 5.906, 17.261], [-0.447, 5.419, 17.396], [9.33, 4.238, 13.421]]}, "run_times": ["melt and quench of 2 cells with the learned potential PET-MAD, 64 runs (157 atoms): 2,016 to 4,639 s each on 4 vCPUs (AMD EPYC, Intel Xeon).", "r²SCAN relaxation, 127 runs (157 atoms): 111 to 1,214 s each on 16 vCPUs (AMD EPYC, Intel Xeon).", "HSE06 single point, 4 runs (157 atoms): 427 to 659 s each on 16 vCPUs (AMD EPYC)."]}